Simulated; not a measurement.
{"material": "amorphous Si₃N₄", "defect": "Sb in place of Si", "method": "These results are calculated by density functional theory, in the hybrid HSE06 unless a key names another functional. The film is modelled by 6 periodic cells, with no surface, which were chosen from 32 for a low energy, a wide gap and few dangling bonds. First learned NEP potentials quenched them from the melt at about 20 K/ps and a chosen density, with springs against gas molecules, and the learned PET-MAD-S 1.6 annealed those. r²SCAN then aged each by keeping whichever of over 100 local disturbances lowered it, and r²SCAN+rVV10 relaxed it to zero stress. Plain r²SCAN then relaxed its atoms once more. Each site is a random Si atom of a cell. The film only relaxes about the defect, and isn't melted or annealed with it, so an impurity that was there during growth may be bonded otherwise. Our plane-wave PAW DFT code relaxed each charge at fixed volume and spin, first in r²SCAN (500 eV) from distorted starts and from the neighbouring charges' structures, and then in HSE06 (450 eV) from the best of those, at Γ. Spin–orbit coupling and zero-point motion are left out. Charged cells have Kumagai and Oba's correction, and vertical levels that of Gake et al., both in our own code, with the film's dielectric constants from perturbation theory in r²SCAN, at Γ in one to three of its cells.", "known_error": "In our tests, mostly on vacancies, H and main-group guests in oxides and nitrides, a site's thermodynamic level in HSE06 moved by 0.05 eV in VASP at the same structures (root mean square), by 0.2 in a cell four times as large, and by 0.2 with 60% more starts, which moved a mean of six sites by 0.1. Most hardly moved, and a few by 1 eV or more. Those starts moved HSE06's vertical levels by 0.4 eV, and formation energies in both HSE06 and r²SCAN by 0.2, apart from two sites in Si₃N₄. Where we compared them, HSE06's gaps of such cells lay from about 1.5 eV under measured ones (SiO₂ and AlN) to about 1 over (Nb₂O₅), so whether a level near an edge is in a real film's gap isn't settled.", "check_against_measurements": "We found no measured level of an identified defect in an amorphous nitride. In HSE06, eleven vertical levels in amorphous oxides were 0.9 eV from measured absorption, photoemission and detrapping energies (root mean square), which misses our bar of 0.6, though an absorption also has the attraction that these leave out. The error in a change was 1.2 eV, against 2.1 for predicting none. HSE06's thermodynamic levels in two silicate glasses failed against redox potentials in melts: under 80% of pairs were in order, and changes were worse than predicting none. A melt compensates each charge and these cells don't, and the errors follow the defect's charge, by about 1 eV for each unit.", "definitions": "A level is the Fermi level at which two relaxed charges are equal in energy, whatever barrier lies between them. A vertical level keeps the atoms of its first charge, and has no attraction between electron and hole. Each method's edges are its own highest filled and lowest empty levels of the same cell with nothing added. They can be tail states, and they and the film's own traps can lie on the miscoordinated atoms that a fast quench leaves. U is the level at which a charge gains an electron less that at which it loses one. It is given only at sites where every carrier is on or beside the defect, and the spin on the Sb changes in both steps with no bond between anions made or broken, so its mean needn't be the difference of the mean levels. A carrier counts as spread if under about half of it lies in a sphere of 15 atoms' volume. So small a cell can't hold a shallow, hydrogen-like state. A state with no unpaired electron is spin-restricted. Each method has its own state of each charge, which is the lowest that it found, except that one with a spread carrier has to be 0.7 eV lower to count, and one with a carrier trapped elsewhere 0.5 eV. Charges that weren't tried can be lower, as the film itself can trap further carriers. A bond is any contact within 0.45 Å of the covalent radii's sum that no third atom bridges at over 80°. Formation energies have the Fermi level at the method's own valence edge, and exchange atoms with rhombohedral Sb and Si. They leave out what the glass itself gained, where undoing the defect shows a gain. If the Sb held all the change, its formal valence would be the charge plus 4. An atom's spin or share is that in its Voronoi cell.", "charges_tried": ["+1", "0", "−1"], "site": "1 of 6", "place_angstrom": [4.95, 8.96, 0.35], "bonds_of_the_Si_that_was_there_in_r2scan": "N at 1.68, N at 1.72, N at 1.75, N at 1.76 Å", "the_host_cells_atoms_by_number_of_bonds_in_r2scan": {"N": {"2": 2, "3": 59, "4": 3}, "Si": {"4": 47, "5": 1}}, "structure_before_relaxing_made_from_the_r2scan_host": {"lattice_angstrom": [[10.575, -0.064, 0.261], [-0.064, 10.598, 0.263], [0.263, 0.264, 11.013]], "positions_angstrom": {"N1": [5.86, 10.84, 11.1], "N2": [1.04, 10.21, 10.11], "N3": [1.37, 6.85, 0.72], "N4": [6.43, 2.37, 1.78], "N5": [6.8, 9.66, 8.43], "N6": [8.39, 6.2, 10.45], "N7": [9.11, 1.7, 3.11], "N8": [3.41, 5.21, 10.64], "N9": [2.42, 2.71, 6.55], "N10": [6.67, 8.37, 11.04], "N11": [2.14, 8.82, 8.37], "N12": [4.31, 4.57, 7.54], "N13": [10.57, 7.93, 3.21], "N14": [2.46, 6.14, 8.75], "N15": [5.8, 4.85, 0.33], "N16": [7.61, 4.13, 3.67], "N17": [10.26, 10.36, 1.89], "N18": [6.0, 1.8, 7.98], "N19": [4.03, 0.7, 6.29], "N20": [7.78, 2.88, 6.27], "N21": [1.61, 2.52, 3.01], "N22": [7.38, 2.46, 10.07], "N23": [0.66, 5.0, 5.82], "N24": [8.38, 9.47, 3.97], "N25": [6.26, 0.21, 5.34], "N26": [8.85, 6.24, 7.53], "N27": [10.48, 2.3, 5.57], "N28": [8.78, 1.52, 8.12], "N29": [8.35, 6.68, 4.36], "N30": [3.2, 0.76, 8.81], "N31": [2.04, 1.33, 0.42], "N32": [7.31, 10.53, 1.84], "N33": [10.16, 8.44, 5.83], "N34": [1.06, 0.19, 6.83], "N35": [1.49, 5.61, 3.24], "N36": [4.04, 6.52, 1.69], "N37": [0.43, 5.0, 10.42], "N38": [5.37, 7.15, 4.33], "N39": [10.44, 2.09, 10.45], "N40": [3.53, 3.65, 1.97], "N41": [6.86, 6.54, 2.11], "N42": [10.54, 3.8, 8.13], "N43": [7.3, 8.27, 6.18], "N44": [0.49, 6.99, 7.58], "N45": [6.46, 5.39, 5.93], "N46": [9.54, 5.72, 2.01], "N47": [3.12, 4.54, 4.73], "N48": [3.68, 8.89, 10.78], "N49": [2.29, 3.32, 9.22], "N50": [8.63, 10.54, 10.34], "N51": [7.07, 4.43, 8.45], "N52": [9.64, 9.11, 8.41], "N53": [4.94, 8.86, 2.1], "N54": [4.69, 2.59, 10.42], "N55": [8.99, 0.14, 5.95], "N56": [4.15, 0.78, 2.23], "N57": [5.3, 2.98, 5.49], "N58": [2.66, 7.0, 5.89], "N59": [3.76, 9.32, 4.57], "N60": [6.28, 6.78, 8.38], "N61": [2.3, 9.06, 2.24], "N62": [4.75, 8.52, 6.75], "N63": [8.3, 3.71, 0.99], "N64": [0.56, 10.64, 4.13], "Si65": [5.8, 1.62, 9.67], "Si66": [0.72, 9.53, 2.73], "Si67": [7.63, 9.87, 5.49], "Si68": [2.42, 4.09, 3.21], "Si69": [3.72, 9.75, 2.94], "Si70": [2.12, 7.3, 7.59], "Si71": [2.7, 9.78, 9.67], "Si72": [0.77, 0.85, 11.01], "Si73": [4.17, 4.9, 0.93], "Si74": [7.39, 2.81, 8.03], "Si75": [10.58, 10.13, 5.98], "Si76": [6.89, 6.89, 5.23], "Si77": [8.92, 1.62, 9.87], "Si78": [9.34, 8.07, 4.35], "Si79": [0.84, 3.38, 6.35], "Si80": [9.26, 5.02, 0.46], "Si81": [5.87, 5.29, 7.54], "Si82": [10.4, 5.42, 7.49], "Si83": [5.35, 7.23, 2.63], "Si84": [7.79, 5.95, 8.82], "Si85": [7.97, 2.89, 2.5], "Si86": [0.63, 3.56, 9.45], "Si87": [6.81, 3.87, 5.22], "Si88": [6.26, 8.34, 7.6], "Si89": [1.91, 5.74, 4.95], "Si90": [9.7, 7.76, 7.34], "Si91": [5.56, 1.5, 6.33], "Si92": [8.32, 10.19, 8.65], "Si93": [6.71, 3.36, 0.37], "Si94": [8.81, 0.06, 2.5], "Si95": [3.34, 4.7, 8.97], "Si96": [7.46, 9.94, 11.36], "Si97": [8.1, 5.7, 3.0], "Si98": [3.16, 2.06, 9.98], "Si99": [0.45, 6.52, 2.19], "Si100": [6.74, 6.39, 0.4], "Si101": [1.89, 6.0, 10.43], "Si102": [9.05, 1.78, 6.37], "Si103": [2.88, 2.01, 1.82], "Si104": [3.81, 3.69, 6.05], "Si105": [0.2, 1.76, 3.68], "Si106": [4.66, 10.0, 5.84], "Si107": [2.61, 1.06, 7.12], "Si108": [0.65, 9.73, 8.48], "Si109": [2.79, 7.73, 1.17], "Si110": [4.08, 7.78, 5.33], "Si111": [5.81, 0.81, 1.54], "Sb112": [4.95, 8.96, 0.35]}}, "gap_in_hse06_ev": 4.44, "gap_in_r2scan_ev": 3.48, "levels": [{"charges": "+1/0", "above_valence_edge_in_hse06_ev": 0.37, "below_conduction_edge_in_hse06_ev": 4.07, "above_valence_edge_in_r2scan_ev": -0.3}, {"charges": "0/−1", "above_valence_edge_in_hse06_ev": 1.09, "below_conduction_edge_in_hse06_ev": 3.35, "above_valence_edge_in_r2scan_ev": 0.52}], "vertical_levels": [{"from_charge": "+1", "to_charge": "0", "above_valence_edge_in_hse06_ev": 1.45, "below_conduction_edge_in_hse06_ev": 2.99}, {"from_charge": "0", "to_charge": "−1", "above_valence_edge_in_hse06_ev": 1.89, "below_conduction_edge_in_hse06_ev": 2.55}, {"from_charge": "−1", "to_charge": "0", "above_valence_edge_in_hse06_ev": 0.4, "below_conduction_edge_in_hse06_ev": 4.04}], "u_by_charge_in_hse06_ev": {"0": 0.72}, "states_in_hse06": [{"charge": "+1", "unpaired_electrons": 0, "lowest_of_the_charges_tried_at_fermi_levels": "below 0.37 eV", "formation_energy_in_r2scan_ev": 5.35, "correction_included_in_hse06_ev": 0.39, "bonds_of_the_added_Sb": "N at 1.94, N at 1.94, N at 2.01, N at 2.05 Å", "other_minima": [{"uncorrected_energy_over_this_in_hse06_ev": -0.02, "unpaired_electrons": 2, "carriers": "some trapped elsewhere in the film"}], "unpaired_electrons_tried_in_either_method": [0, 2], "starts": {"HSE06": 2, "r²SCAN": 16}, "largest_force_ev_per_angstrom": 0.016, "relaxed_positions_of_atoms_that_moved_over_0.15_angstrom": {"N1": [5.98, 10.86, 11.0], "N4": [6.46, 2.18, 1.79], "N5": [6.66, 9.55, 8.46], "N10": [6.88, 8.31, 11.08], "N36": [4.19, 6.71, 1.63], "N48": [3.62, 8.89, 10.62], "N53": [5.21, 9.2, 2.3], "Si71": [2.57, 9.81, 9.61], "Si83": [5.49, 7.5, 2.59], "Si88": [6.24, 8.24, 7.45], "Si111": [5.77, 0.49, 1.64], "Sb112": [5.2, 8.9, -0.94]}}, {"charge": "0", "unpaired_electrons": 1, "carriers": "on or beside the defect", "lowest_of_the_charges_tried_at_fermi_levels": "above 0.37 eV and below 1.09 eV", "formation_energy_in_r2scan_ev": 5.05, "bonds_of_the_added_Sb": "N at 1.99, N at 2.02, N at 2.08, N at 2.20 Å", "atoms_with_most_spin": [{"atom": "Sb112", "spin": 0.32}, {"atom": "N48", "spin": 0.24, "from_the_added_atom_angstrom": 2.0, "bonds": "Si at 1.69, Si at 1.73, Sb at 2.02 Å"}, {"atom": "N5", "spin": 0.2, "from_the_added_atom_angstrom": 2.2, "bonds": "Si at 1.69, Si at 1.70, Sb at 2.20 Å"}], "unpaired_electrons_tried_in_either_method": [1], "starts": {"HSE06": 1, "r²SCAN": 13}, "largest_force_ev_per_angstrom": 0.01, "relaxed_positions_of_atoms_that_moved_over_0.15_angstrom": {"N1": [5.94, 10.83, 10.95], "N4": [6.44, 2.16, 1.77], "N32": [7.43, 10.47, 1.76], "N36": [4.15, 6.71, 1.66], "N48": [3.53, 9.01, 10.82], "N53": [5.19, 9.22, 2.34], "Si71": [2.56, 9.82, 9.69], "Si83": [5.47, 7.51, 2.57], "Si88": [6.29, 8.27, 7.44], "Si111": [5.75, 0.45, 1.6], "Sb112": [5.08, 8.84, -1.08]}}, {"charge": "−1", "unpaired_electrons": 0, "carriers": "on or beside the defect", "lowest_of_the_charges_tried_at_fermi_levels": "above 1.09 eV", "formation_energy_in_r2scan_ev": 5.57, "correction_included_in_hse06_ev": 0.02, "bonds_of_the_added_Sb": "N at 2.03, N at 2.05, N at 2.18, N at 2.36 Å", "unpaired_electrons_tried_in_either_method": [0, 2], "starts": {"HSE06": 1, "r²SCAN": 18}, "largest_force_ev_per_angstrom": 0.019, "relaxed_positions_of_atoms_that_moved_over_0.15_angstrom": {"N1": [5.89, 10.8, 10.93], "N4": [6.42, 2.14, 1.75], "N5": [6.89, 9.62, 8.31], "N32": [7.4, 10.44, 1.73], "N36": [4.12, 6.71, 1.67], "N48": [3.46, 9.06, 10.92], "N53": [5.17, 9.22, 2.35], "Si71": [2.55, 9.83, 9.75], "Si83": [5.46, 7.51, 2.56], "Si88": [6.33, 8.3, 7.46], "Si111": [5.72, 0.42, 1.57], "Sb112": [4.95, 8.76, -1.14]}}]}